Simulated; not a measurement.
{"formula": "InS", "space_group": "R3m", "property": "second-order optical susceptibility", "method": {"name": "r²SCAN perturbation theory to third order, for the electrons at low frequency with the ions held", "program": "The DFT code, with our own scripts for the figures over directions", "known_error": "In our tests on CdTe, ZnGeP₂, GaAs and ZnO, whose gaps in r²SCAN are under 1.5 eV, the largest entries were 1.2, 1.2, 1.35 and 3.2 times those measured with infrared light (ZnO's by Zu et al., arXiv:2304.14532), and a smaller entry was far rougher."}, "notes": ["The response has local fields but no excitons, and keeps r²SCAN's own gap, which is about 0.9 eV on its k-mesh, though a mesh can miss the band edges.", "d is half of χ⁽²⁾, in Voigt's notation with x along a and z along c. Symmetry, and Kleinman's at low frequency, gives the entries that aren't listed, and all change sign in the inverted crystal.", "A powder's d is Kurtz and Perry's root mean square over orientations, which ignores phase matching. The largest d is a size, without its sign."], "caution": "The crystal's structure or ground state is in some doubt; see the notes after the results.", "structure": {"cell": {"a": 3.824, "c": 22.914}, "sites": [["In", "3a", 0, 0, 0], ["In", "3a", 0, 0, 0.1778], ["S", "3a", 0, 0, 0.3916], ["S", "3a", 0, 0, 0.5964]], "relaxed_in": "r²SCAN", "starting_structure": "a calculated one from the Alexandria database"}, "values": {"powder_d_pm_per_V": 63.7, "largest_d_with_pump_and_harmonic_polarised_alike_pm_per_V": 96.7, "light_polarised_for_that_d": "along c", "d_pm_per_V": {"d33": -96.7, "d31": -37.3, "d22": -16.8}, "refractive_indices_for_light_polarised": {"across c": 3.131, "along c": 3.327}, "miller_ratio_pm_per_V": 0.081}, "ground_state": {"method": "r²SCAN", "program": "dft", "energy_above_hull_meV_per_atom": 98, "magnetic_order": "none"}, "notes_on_the_results": {"notes": ["Miller's ratio is the powder's d over the cube of the mean linear susceptibility. The run bounds its own numerical error at 0.05 pm/V in an entry of d.", "The remaining notes are on the crystal's structure and ground state.", "The crystal lies 98 meV per atom above another structure of this formula, one built by analogy with a form of InSe, in space group P6_3/mmc.", "Another structure of this formula, a measured one (COD 1540925) in space group Pnnm, lies 94 meV per atom below the crystal.", "At its size, the gap in r²SCAN is typically 20 to 40% too narrow, by our tests, and can be under half the real one."]}, "run_times": {"this_property": ["r²SCAN DFPT Raman tensors and χ⁽²⁾ with their ground state (4 atoms, 6×6×6 k-mesh, 15×15×15 k-mesh for the density and further k-points of its own for the field's response): 73 s on 16 vCPUs (AMD EPYC)."]}}